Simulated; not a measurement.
{"formula": "La6MgFe2", "space_group": "Immm", "property": "relaxed structure and formation energy", "method": {"name": "r²SCAN", "program": "dft", "known_error": "On magnetic metals in our tests, it missed measured formation enthalpies by 0.08 eV per atom and volumes by 2% on average. Its competing phases and elements may have used any of our builds. Put on one zero, their energies agreed within 0.13 meV per atom in nine of ten, but about one magnetic run in fifty ended in another state."}, "notes": ["A learned potential took the relaxation's first steps, and DFT finished it. No distortion of lower symmetry was looked for, except any that an order of spins or orbitals brings, so the crystal may be unstable against one.", "The hull is built from a list of measured and predicted phases of these elements, in the same method. Most of those were relaxed by a learned potential and then loosely by DFT, which in a few left the potential's cell as it was.", "In our tests the cohesive energies of 22 transition metals missed by 0.4 eV per atom on average, and a compound carries its elements' errors in proportion.", "The states at the Fermi level are averaged over about 0.1 eV.", "A label such as La1 counts that element's sites, in the structure's order.", "Our list of phases has no other structure of this formula, so none was compared.", "r²SCAN puts the magnetic metals Cr, Fe and Co too low in energy beside many of their compounds, so one that has been made can seem unstable, most of all where that element is among its competing phases. In our tests, the formation energies of CoSb, Co₂P, Zr₂Co, HfCo₂, FeGe, FeSi and Cr₃Si lay about 0.1 to 0.2 eV per atom above measured ones, but those of Pt's alloys with Cr or Fe (CrPt₃, FePt, FePt₃ and Fe₃Pt) lay about as far below.", "r²SCAN can give a metal moments that are too large, or that the real one lacks, and can choose the wrong order."], "structure": {"cell": {"a": 10.21, "b": 10.104, "c": 10.748}, "sites": [["La", "8l", 0, 0.213, 0.2296], ["La", "8m", 0.3025, 0, 0.3119], ["La", "8n", 0.2856, 0.1843, 0], ["Mg", "2a", 0, 0, 0], ["Mg", "2c", 0.5, 0.5, 0], ["Fe", "4g", 0, 0.3803, 0], ["Fe", "4j", 0.5, 0, 0.1076]], "relaxed_in": "r²SCAN", "before_relaxation": {"source": "a calculated one from the Alexandria database", "space_group": "Immm", "cell": {"a": 9.977, "b": 10.203, "c": 10.545}, "sites": [["La", "8l", 0, 0.2166, 0.2225], ["La", "8m", 0.3033, 0, 0.3114], ["La", "8n", 0.2921, 0.1855, 0], ["Mg", "2a", 0, 0, 0], ["Mg", "2c", 0.5, 0.5, 0], ["Fe", "4g", 0, 0.3849, 0], ["Fe", "4j", 0.5, 0, 0.1061]]}}, "values": {"formation_energy_eV_per_atom": 0.067, "energy_above_hull_meV_per_atom": 103, "cohesive_energy_eV_per_atom": 3.78, "band_gap_eV": 0.0, "states_at_fermi_level_per_eV_per_atom": 0.86, "unenhanced_sommerfeld_coefficient_mJ_per_K2_per_mol_of_atoms": 2.02, "density_g_per_cm3": 5.81, "volume_Å3_per_atom": 30.8, "magnetic_order": "ferrimagnetic", "kind_of_order_is_decided_in_this_method": true, "net_moment_μB_per_formula_unit": 0.39, "dimensions_of_bonding": 3, "is_polar": false, "nearest_neighbours_Å": {"Fe–Fe": 2.31, "La–Fe": 2.98, "La–Mg": 3.27}, "neighbours": {"La1": "2 Fe at 2.99 and 3.39 Å, 2 Mg at 3.27 and 3.62 Å and 8 La at 3.56 to 3.87 Å", "La2": "3 Fe (1 at 2.98 and 2 at 3.10 Å), 8 La at 3.56 to 3.88 Å and 1 Mg at 3.69 Å", "La3": "3 Fe (2 at 3.10 and 1 at 3.53 Å), 2 Mg at 3.46 and 3.87 Å and 9 La at 3.72 to 3.88 Å", "Mg1": "8 La (4 at 3.27 and 4 at 3.46 Å)", "Mg2": "12 La (4 at 3.62, 4 at 3.69 and 4 at 3.87 Å) [icosahedron]", "Fe1": "1 Fe at 2.42 Å and 8 La (2 at 2.99, 4 at 3.10 and 2 at 3.53 Å)", "Fe2": "1 Fe at 2.31 Å and 8 La (2 at 2.98, 4 at 3.10 and 2 at 3.39 Å)"}, "shortest_distances_of_other_pairs_Å": {"Mg–Fe": 3.84}, "lowest_mixture_of_other_formulas": [{"formula": "La4Mg", "space_group": "I4/mmm", "share_of_atoms": 0.556, "formation_energy_eV_per_atom": -0.065, "structure_is_from": "the Materials Project"}, {"formula": "Fe", "share_of_atoms": 0.222}, {"formula": "La", "share_of_atoms": 0.222}], "energy_above_that_mixture_meV_per_atom": 103}, "notes_on_the_results": {"notes": ["The formation energy is relative to double hcp La, hcp Mg and ferromagnetic bcc Fe."]}, "run_times": {"relaxation_and_ground_state": ["The learned potential PET-OMat, first guess at the structure, which DFT may not use (18 atoms): 8 s on 4 vCPUs (AMD EPYC).", "r²SCAN single point, 2 runs (18 atoms): 47 s (72 k-points, light settings) and 68 s (3×3×3 k-mesh, spin-polarised) on 4 vCPUs (Intel Xeon).", "r²SCAN single point, 16 runs (spin-polarised): from 34 s (18 atoms, 72 k-points, light settings) to 1.8 min (36 atoms, 32 k-points, light settings) on 16 vCPUs (Intel Xeon), summing to 16 min.", "r²SCAN relaxation, 2 runs (18 atoms, 72 k-points, spin-polarised): 57 s (7 steps) and 93 s (5 steps) on 16 vCPUs.", "r²SCAN single point with band energies (18 atoms, 192 k-points, bands at 90 k-points, spin-polarised): 3.0 min on 16 vCPUs (Intel Xeon).", "Together these used 5.9 vCPU-hours."]}}